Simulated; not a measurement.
{"formula": "YIrPtGe2", "space_group": "P4/nmm", "property": "band gap", "method": {"name": "HSE06, without phonons or spin–orbit coupling", "program": "dft", "known_error": "In our tests HSE06 closed several narrow gaps, of up to 0.3 eV, and an optical one of 0.75 eV. A zero can also be false where the real crystal has a lower symmetry."}, "structure": {"origin_choice": 2, "cell": {"a": 4.261, "c": 9.996}, "sites": [["Y", "2c", 0.25, 0.25, 0.2592], ["Ir", "2c", 0.25, 0.25, 0.6252], ["Pt", "2a", 0.75, 0.25, 0], ["Ge", "2b", 0.75, 0.25, 0.5], ["Ge", "2c", 0.25, 0.25, 0.8632]], "relaxed_in": "r²SCAN", "starting_structure": "a calculated one from the Open Quantum Materials Database"}, "values": {"band_gap_eV": 0.0, "band_gap_with_spin_orbit_eV": null}, "ground_state": {"method": "r²SCAN", "program": "dft", "energy_above_hull_meV_per_atom": 51, "band_gap_eV": 0.0, "band_gap_with_spin_orbit_eV": 0.0, "magnetic_order": "none"}, "notes_on_the_results": {"notes": ["HSE06 with spin–orbit coupling wasn't run, since so plain a metal would have no gap with it either.", "The remaining notes are on the crystal's structure and ground state.", "The crystal lies 51 meV per atom above another structure of this formula, one from OQMD in space group P4/nmm too but with its atoms arranged differently."]}, "run_times": {"this_property": ["HSE06 single point with band energies (10 atoms, 147 k-points, bands at 7 k-points): 92 s on 16 vCPUs (Intel Xeon)."]}}